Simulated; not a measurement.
{"formula": "Ba2Pd2Ga", "space_group": "R-3m", "property": "Bader charges", "method": {"name": "r²SCAN+rVV10, with Bader's analysis of the density", "program": "our DFT code", "known_error": "In our tests on over 100 crystals, our DFT code's and VASP's mean charges of an element differed by 0.01 e in the median, and by about 0.3 e at most, in perchlorates, where our DFT code's match a calculation with all the electrons."}, "notes": ["A Bader charge is not an oxidation state: in a salt it's usually smaller, and in an alloy it also counts how the atoms share the space.", "Our own script averages the atoms' charges, and gives any maximum of the density on a bond between two like atoms of a non-metal or metalloid to those atoms.", "Electrons between the atoms, as in an electride, count as an atom's unless the density has a maximum there.", "The remaining notes are on the crystal's structure and ground state.", "r²SCAN+rVV10 can give a metal moments that are too large, or that the real one lacks, and can choose the wrong order."], "caution": "The crystal's structure or ground state is in some doubt; see the notes after the results.", "values": {"mean_charges_e": {"Ba": 0.78, "Pd": -0.88, "Ga": 0.18}, "mean_basin_volumes_Å3": {"Ba": 46.4, "Pd": 24.1, "Ga": 18.2}}, "structure": {"cell": {"a": 4.401, "c": 28.487}, "sites": [["Ba", "6c", 0, 0, 0.4259], ["Pd", "6c", 0, 0, 0.3126], ["Ga", "3a", 0, 0, 0]], "relaxed_in": "r²SCAN+rVV10", "starting_structure": "a calculated one from the Alexandria database"}, "ground_state": {"method": "r²SCAN+rVV10", "program": "our DFT code", "energy_above_hull_meV_per_atom": 58, "magnetic_order": "ferromagnetic", "kind_of_order_is_decided_in_this_method": false}, "notes_on_the_results": {"notes": ["The remaining notes are on the crystal's structure and ground state.", "Another structure of this formula, one built by analogy with a form of Ca₂Pd₂Ga, in space group C2/c, lies 51 meV per atom below the crystal.", "The magnetic order is undecided, since no order with opposed spins was tried."]}, "run_times": {"this_property": ["Our DFT code, r²SCAN+rVV10 single point with Bader charges, 2 runs (5 atoms, 722 k-points, spin-polarised): 33 to 34 s each on 16 vCPUs (Intel Xeon)."]}}